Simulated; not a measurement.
{"formula": "Sm2HfS5", "space_group": "Pnma", "property": "orbital make-up of the electronic states", "method": {"name": "r²SCAN, with Löwdin's projections of the states", "program": "our DFT code", "known_error": "In our tests on 61 crystals, our DFT code and VASP agreed within 0.05 eV on a centre and 1 point on a share nine times in ten, but another choice of orbitals often changes a share by 10 to 60% of itself, and typically moves a centre by 0.1 eV, or by 0.3 for an early metal's d and 0.7 for a metal's p."}, "notes": ["Our DFT code projects the states on free atoms' orbitals, made orthogonal by Löwdin's method, and our own script averages over energy, so counts and shares are approximate.", "A shell's centre is the mean energy of the middle 80% of its filled states, over all its element's atoms, and its marks are the means around their 10% and 90% points. Its count includes its share of the bonds, so a formally empty shell has one too.", "Energies are from the valence-band top, and states are counted down to −17 eV. A shell may have gaps between its marks, so its centre is a mean and needn't be a level. Weight in a distant band can pull a mark far out, and the centre too.", "The shares of the highest filled and the lowest empty state are means over any states that are degenerate with them. Those within 0.3 eV can differ, since a flatter band nearby can outweigh that state.", "The rest of the states lies in shells that aren't named, such as most elements' outer s, or in no orbital, as between the atoms. Most metals' empty p shells aren't projected on, so their neighbours' counts and shares take in part of that weight.", "The d shell of Sm is wide enough to take in part of the neighbours' states, so its weight in the filled states can be too high.", "These states are calculated without spin–orbit coupling, which would split Hf 5d.", "The remaining notes are on the crystal's structure and ground state.", "Sm is calculated as trivalent, with its 4f electrons held in the core, so their moment and levels are left out. Its PAW file is pslibrary's, regenerated with an added f projector that was set by agreement with VASP.", "Sm's empty 4f level may really lie below the conduction band, and narrow the gap.", "The gap in r²SCAN is typically 20 to 30% too narrow, by our tests.", "The ground state's values with spin–orbit coupling are our DFT code's without it, plus the changes that VASP finds in r²SCAN, since our DFT code can't add it with our PAW files that hold 4f electrons in the core."], "values": {"filled_shells": {"Sm 5d": {"electrons_per_atom": 1.8, "centre_eV": null, "lower_mark_eV": null, "upper_mark_eV": -1.2}, "Hf 5d": {"electrons_per_atom": 2.6, "centre_eV": null, "lower_mark_eV": null, "upper_mark_eV": -1.2}, "S 3p": {"electrons_per_atom": 4.7, "centre_eV": -2.55, "lower_mark_eV": -4.4, "upper_mark_eV": -0.9}}, "shares_within_0.3_eV_of_the_valence_band_top_percent": {"S 3p": 91, "Hf 5d": 3, "Sm 5d": 3, "the rest": 3}, "shares_within_0.3_eV_of_the_conduction_band_bottom_percent": {"Sm 5d": 69, "S 3p": 10, "Hf 5d": 10, "the rest": 11}, "shares_of_the_highest_filled_state_percent": {"S 3p": 95, "Sm 5d": 1, "Hf 5d": 1, "the rest": 2}, "shares_of_the_lowest_empty_state_percent": {"Sm 5d": 74, "S 3p": 9, "Hf 5d": 6, "the rest": 11}}, "structure": {"cell": {"a": 11.586, "b": 7.88, "c": 7.331}, "sites": [["Sm", "8d", 0.177, 0.0017, 0.0301], ["Hf", "4c", 0.4935, 0.25, 0.0735], ["S", "4c", 0.206, 0.25, 0.318], ["S", "4c", 0.3175, 0.25, 0.8396], ["S", "4c", 0.4956, 0.25, 0.444], ["S", "8d", 0.0881, 0.0352, 0.6631]], "relaxed_in": "r²SCAN", "starting_structure": "a calculated one from the Materials Project"}, "ground_state": {"method": "r²SCAN", "program": "our DFT code", "energy_above_hull_meV_per_atom": 0, "magnetic_order_without_4f_moments": "none"}, "notes_on_the_results": {"notes": ["Part of Sm 5d lies far down, among the s bands, which pull its lower mark down to −12.0 eV, and can pull its centre too, which comes out at −3.80 eV, so neither is given as a value.", "Part of Hf 5d lies far down, among the s bands, which pull its lower mark down to −11.4 eV, and can pull its centre too, which comes out at −3.78 eV, so neither is given as a value."]}, "run_times": {"this_property": ["Our DFT code, r²SCAN single point with density of states (32 atoms, 48 k-points, 280-point k-mesh for the density of states): 98 s on 16 vCPUs (AMD EPYC)."]}}